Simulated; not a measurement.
{"title": "Diffusion of Ga through ordered TiAlN₂, by N vacancies", "series": ["Ga in conducting nitrides, on a non-metal's site", "Guests in ordered TiAlN₂, on the N site"], "method": "Plane-wave PAW DFT in our DFT code, in a neutral periodic cell of the ideal crystal, of fixed size, at 0 K, with no zero-point energy or spin–orbit coupling. The learned potential PET-OMat-S 1.0 proposed starting structures, and gives none of the values. r²SCAN relaxed them with quicker settings: a 2×2×2 k-mesh, a smearing of 0.2 eV, coarser grids, larger cores for a host's late metals, and plane waves that fade out around 390 eV. r²SCAN's energies are single points at those structures, on a 6×6×6 mesh (interpolated from a coarser one) with that cutoff at 510 eV and a search for lower electronic and magnetic states, and are extrapolated from a smearing of 0.1 eV to none. PBEsol, RPBE and optB86b-vdW gave single points on the coarse mesh, with spin only where r²SCAN has moments and with those structures stretched to each one's own lattice, and take r²SCAN's correction for the mesh.", "search": "The potential found 15 forms and tried 76 paths between them. r²SCAN then made 15 relaxations, screened the saddles that could matter by single points, and made 9 climbing-image elastic bands, from bent starts. No saddle's vibrations were calculated. The search allows one vacancy, within 5.1 Å of the guest, and at most one host atom on a wrong site, so it leaves out clusters of vacancies. This is diffusion through the perfect lattice, while in a real film grain boundaries are often much faster.", "definitions": "The migration barrier is the highest saddle of the lowest path found on which the guest can travel without end, over the defect's lowest form. The pair has to travel as a whole, so the vacancy must also get round the guest, or leave it and come back. A binding energy is positive where the two attract. The activation energies are the highest saddle over the lone guest on its site, with and without the cost of making the vacancy, and hold at low temperature while few guests are paired. But where a vacancy costs less than the binding energy, most guests on these sites are paired in equilibrium, so the one with equilibrium vacancies counts from the pair, and equals the migration barrier. Clusters aren't allowed for. A guest that prefers another sort of site has to pay that difference too. A removed host atom joins its own pure element (hexagonal close-packed Ti; face-centred cubic Al; N₂ gas), so energies for different sites aren't for one equilibrium. A relaxation volume is by how much the defect would swell the crystal at a fixed shape (which the bulk modulus also assumes), and directions are on the conventional cell's three axes.", "known_errors": "Against measurements, the main method's activation energies with equilibrium vacancies, taken at a pure element's chemical potential or midway between the two and not at these records' narrower limits, were 51% off on average (2.25 eV, and at worst 101% too high, for Mo in MoSi₂) for 10 cases in TiC, ZrC, NbC, NiAl, MoSi₂, TiSi₂, CoSi₂ and TiN, and 9 were too high. That misses our mark for the values. The other functionals erred alike. The cell's size and the search's limits explain a part. The rest, which wasn't tested, is probably that real samples are off stoichiometry, and diffuse by clusters of defects or along boundaries. So diffusion in a real film may be many decades faster. The barrier wasn't checked apart from the other terms. In tests, a final mesh 1.6 times as dense moved 9 barriers by 0.01 eV on average (0.4% of their size, and 0.03 eV at most), and 21 vacancies' formation energies by 0.03 eV on average (1.4% of their size, and 0.13 eV at most). Cells of twice the size moved 14 barriers by 0.09 eV on average (3.0% of their size, and 0.39 eV at most), and 12 vacancies' formation energies by 0.07 eV on average (2.3% of their size, and 0.29 eV at most). VASP in our DFT code's place moved 7 barriers by 0.01 eV on average (0.3% of their size, and 0.02 eV at most), and 4 vacancies' formation energies by 0.01 eV on average (0.3% of their size, and 0.02 eV at most). The search can miss a lower path or form. Of 53 routes that a test searched again, twice as hard and with other potentials, 4 ended with a saddle or a resting form over 0.1 eV lower, and 2 with one that much higher, by up to 23% of the barrier. Binding energies are less sure in proportion. The denser mesh moved 7 of them by 0.03 eV on average (9% of their size, and 0.06 eV at most), and the larger cells moved 10 by 0.04 eV (10%, and 0.14 eV at most).", "host": {"name": "ordered TiAlN₂", "structure": "rock salt with its two metals in the γ-LiFeO₂ order, as a model of the random alloy", "space_group": "I4_1/amd (141)", "r²SCAN lattice constants, Å": [4.155, 4.155, 8.316], "r²SCAN bulk modulus, GPa": 278, "supercell": "128 sites, at least 11.75 Å from their images", "formation energy, eV per atom": {"r²SCAN": -1.56, "PBEsol": -1.51, "RPBE": -1.14, "optB86b-vdW": -1.54}, "r²SCAN mean Bader charges, e": {"Ti": 1.85, "Al": 2.54, "N": -2.19}}, "values": {"migration barrier, eV": {"r²SCAN": 3.95, "PBEsol": 3.38, "RPBE": 3.37, "optB86b-vdW": 3.54}, "vacancy's formation energy, eV": {"against pure N": {"r²SCAN": 4.14, "PBEsol": 3.79, "RPBE": 3.1, "optB86b-vdW": 3.96}}, "activation energy with equilibrium vacancies, eV": {"against pure N": {"r²SCAN": 6.99, "PBEsol": 6.39, "RPBE": 5.53, "optB86b-vdW": 6.61}}, "binding energy of the lowest pair, eV": {"r²SCAN": 1.11, "PBEsol": 0.78, "RPBE": 0.94, "optB86b-vdW": 0.89}, "activation energy at a fixed concentration of vacancies, eV": {"r²SCAN": 2.85, "PBEsol": 2.61, "RPBE": 2.43, "optB86b-vdW": 2.65}, "r²SCAN binding energy of a pair 5.09 Å apart, partly with the quicker settings, eV": -0.01, "the path's highest hop that moves the guest": {"in which": "the guest moves 2.07 Å", "its top over the lowest pair, eV": {"r²SCAN": 1.0, "PBEsol": 0.93, "RPBE": 0.84, "optB86b-vdW": 0.9}}, "directions": "That barrier is for travel in all three dimensions.", "agreement": "r²SCAN, PBEsol, RPBE and optB86b-vdW put the migration barrier from 3.37 to 3.95 eV, a spread of 15% of r²SCAN's value."}, "rates": {"about": "Each is log₁₀ of a rate in s⁻¹, as ν exp(−E/kT) with that functional's energy. ν is 12 THz, the frequency in a sine-shaped well of the limiting hop's r²SCAN height, length and mass. That leaves out the entropy and the number of equivalent hops, which can add two or more decades, and an error of 0.1 eV is 0.75 decades at 400 °C.", "one pair's passages over the highest saddle": {"100 °C": {"r²SCAN": -40.3, "PBEsol": -32.6, "RPBE": -32.4, "optB86b-vdW": -34.7}, "400 °C": {"r²SCAN": -16.5, "PBEsol": -12.3, "RPBE": -12.2, "optB86b-vdW": -13.4}, "800 °C": {"r²SCAN": -5.5, "PBEsol": -2.8, "RPBE": -2.8, "optB86b-vdW": -3.6}}}, "the lowest form, in r²SCAN": {"form": "The guest is on a site of N, 0.38 Å from its centre. Empty site: N (2.4 Å from the guest).", "guest's nearest atoms' distances, Å": {"Al": [2.19, 2.19, 2.47], "Ti": [2.29, 2.3, 2.41]}, "guest's Bader charge, e": -2.07, "guest's Bader volume, Å³": 19.2, "guest's moment, μB": 0.0, "relaxation volume, Å³": 15.1, "atoms around the guest (x y z from it, Å)": "Al -0.01 2.13 -0.48; Al 0.00 -0.55 2.12; Ti 2.25 -0.36 -0.30; Ti -2.25 -0.36 -0.30; Ti 0.00 -0.30 -2.39; Al 0.00 -2.46 -0.26; N 2.19 1.82 -0.45; N -2.19 1.82 -0.45; N 2.15 -0.40 1.93; N -2.16 -0.40 1.93; Ti 1.80 1.64 1.65; Ti -1.80 1.64 1.65; N 0.00 1.82 -2.37; N 0.00 -2.47 1.76; N 2.11 -2.42 -0.38; N -2.11 -2.42 -0.38; N 2.09 -0.32 -2.47; N -2.09 -0.32 -2.47; N 0.00 -2.40 -2.27"}, "the highest saddle, in r²SCAN": {"on a hop in which": "an atom of N moves 3.15 Å", "that atom's nearest atoms' distances, Å": {"Al": [1.79], "Ga": [1.83], "Ti": [1.9, 2.18]}, "guest's nearest atoms' distances, Å": {"N": [1.83], "Ti": [2.26, 2.28, 2.3], "Al": [2.29, 2.3, 2.34]}, "guest's Bader charge, e": -0.98, "guest's Bader volume, Å³": 15.1, "guest's moment, μB": 0.0, "relaxation volume, Å³": 20.4, "atoms around the guest (x y z from it, Å)": "N -0.88 -0.75 1.42; Ti 2.26 0.03 -0.14; Ti -0.04 0.00 -2.28; Al 0.00 2.29 -0.10; Al -0.14 -2.29 -0.20; Ti -2.30 -0.04 -0.08; Al 0.29 0.27 2.31; N -0.01 2.14 1.94; N 2.09 -2.09 -0.18; N -0.02 2.12 -2.10; N -2.15 2.09 -0.17; N 2.12 2.12 -0.19; N -0.04 -2.13 -2.14; N 2.15 0.02 2.14; N 2.05 0.00 -2.28; N -2.20 -2.15 -0.25; N -2.13 0.00 -2.27"}, "path": {"about": "Energies here are r²SCAN's with the quicker settings, over form A, which is the lowest with the final ones. These hops can be repeated without end, and each round advances the guest by 2.08 Å along [0 1 0] on average.", "forms": {"A": {"energy, eV": 0.0, "form": "The guest is on a site of N, 0.38 Å from its centre. Empty site: N (2.4 Å from the guest)."}, "B": {"energy, eV": 0.42, "form": "The guest is on a site of N, 0.3 Å from its centre. Empty site: N (2.6 Å from the guest)."}}, "hops": [{"from": "A", "to": "B", "in which": "an atom of N moves 3.15 Å", "top, eV": 4.01}, {"from": "B", "to": "A", "in which": "an atom of N moves 3.15 Å", "top, eV": 4.01}, {"from": "A", "to": "A", "in which": "the guest moves 2.07 Å", "top, eV": 1.0}]}, "run_times": ["r²SCAN relaxation of the perfect supercell, in our DFT code (128 atoms): 61 s on 16 vCPUs (AMD EPYC).", "r²SCAN single points at the full cutoff, on the fine mesh with a search for lower electronic states, and on the coarse mesh, in our DFT code, 2 runs (127 to 128 atoms): 960 to 1,826 s each on 16 vCPUs (AMD EPYC).", "single points in PBEsol, RPBE, optB86b-vdW, in our DFT code, 2 runs (127 to 128 atoms): 66 to 77 s each on 8 vCPUs (AMD EPYC).", "relaxations of a reference crystal or molecule in each functional, in our DFT code, 10 runs (1 to 8 atoms): 6 to 107 s each on 8 vCPUs (AMD EPYC, Intel Xeon).", "a search for forms and paths with the learned potential PET-OMat-S 1.0, which only proposes structures (127 atoms): 668 s on 8 vCPUs (AMD EPYC).", "a stretch of the search for the lowest path, which is many r²SCAN relaxations and elastic bands, in our DFT code (127 atoms): 162 s on one H100.", "r²SCAN single points at the full cutoff, on the fine mesh with a search for lower electronic states, and on the coarse mesh, in our DFT code, 5 runs (127 to 128 atoms): 35 to 90 s each on one H100.", "single points in PBEsol, RPBE, optB86b-vdW, in our DFT code, 2 runs (127 to 128 atoms): 13 to 44 s each on one H100.", "a search for single sites' forms with the learned potential PET-OMat-S 1.0, which only proposes structures, 2 runs (127 to 128 atoms): 82 to 343 s each on 4 vCPUs (AMD EPYC, Intel Xeon).", "r²SCAN relaxations of one site, in our DFT code, 2 runs (127 to 128 atoms): 83 to 102 s each on 8 vCPUs (AMD EPYC, Intel Xeon 6975P-C)."]}